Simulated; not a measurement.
{"formula": "FeZr4Se8", "space_group": "C2/m", "property": "Bader charges", "method": {"name": "r²SCAN, with Bader's analysis of the density", "program": "our DFT code", "known_error": "In our tests on over 100 crystals, our DFT code's and VASP's mean charges of an element differed by 0.01 e in the median, and by about 0.3 e at most, in perchlorates, where our DFT code's match a calculation with all the electrons."}, "notes": ["Sites are numbered by element in the order of the structure's list, and are given only where an element's atoms differ by 0.05 e or more.", "A Bader charge is not an oxidation state: in a salt it's usually smaller, and in an alloy it also counts how the atoms share the space.", "Our own script averages the atoms' charges, and gives any maximum of the density on a bond between two like atoms of a non-metal or metalloid to those atoms.", "Electrons between the atoms, as in an electride, count as an atom's unless the density has a maximum there.", "The remaining notes are on the crystal's structure and ground state.", "Without a U, r²SCAN can turn an insulating sulfide or selenide with moments into a metal, as r²SCAN did GaV₄S₈ in our tests, though most such metals had no gap in HSE06 either.", "r²SCAN can give a metal moments that are too large, or that the real one lacks, and can choose the wrong order.", "r²SCAN puts the magnetic metals Cr, Fe and Co too low in energy beside many of their compounds, so this crystal's energy above the hull may be too high."], "structure": {"cell": {"a": 12.37, "b": 7.557, "c": 9.014, "beta": 133.55}, "sites": [["Fe", "2a", 0, 0, 0], ["Zr", "4h", 0, 0.2429, 0.5], ["Zr", "4i", 0.2467, 0, 0.9947], ["Se", "4i", 0.2133, 0, 0.6673], ["Se", "4i", 0.2886, 0, 0.3322], ["Se", "8j", 0.0347, 0.2502, 0.8316]], "relaxed_in": "r²SCAN", "starting_structure": "a calculated one from the Materials Project"}, "values": {"mean_charges_e": {"Fe": 0.83, "Zr": 1.93, "Se": -1.07}, "charges_of_unlike_sites_e": {"Se1": -1.03, "Se2": -1.09, "Se3": -1.08}, "mean_basin_volumes_Å3": {"Fe": 12.4, "Zr": 13.6, "Se": 29.8}}, "ground_state": {"method": "r²SCAN", "program": "our DFT code", "energy_above_hull_meV_per_atom": 49, "magnetic_order": "antiferromagnetic"}, "run_times": {"this_property": ["Our DFT code, r²SCAN single point with Bader charges (26 atoms, 180 k-points, spin-polarised): 3.5 min on 16 vCPUs (AMD EPYC)."]}}